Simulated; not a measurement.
{"formula": "Y6PtBi2", "space_group": "P-62m", "property": "orbital make-up of the electronic states", "method": {"name": "r²SCAN+rVV10, with Löwdin's projections of the states", "program": "our DFT code", "known_error": "In our tests on 61 crystals, our DFT code and VASP agreed within 0.05 eV on a centre and 1 point on a share nine times in ten, but another choice of orbitals often changes a share by 10 to 60% of itself, and typically moves a centre by 0.1 eV, or by 0.3 for an early metal's d and 0.7 for a metal's p."}, "notes": ["Our DFT code projects the states on free atoms' orbitals, made orthogonal by Löwdin's method, and our own script averages over energy, so counts and shares are approximate.", "A shell's centre is the mean energy of the middle 80% of its filled states, over all its element's atoms, and its marks are the means around their 10% and 90% points. Its count includes its share of the bonds, so a formally empty shell has one too.", "Energies are from the Fermi level, and states are counted down to −12 eV, or −17 for Y 4d, Bi 6s and Bi 6p. A shell may have gaps between its marks, so its centre is a mean and needn't be a level. Weight in a distant band can pull a mark far out, and the centre too.", "Densities of states are of both spins, and are converged to about 5%, except beside narrow peaks and in dips. Those at the Fermi level are averaged over about 0.1 eV, so beside a steep edge they take in its tail.", "The rest of the states lies in shells that aren't named, such as most elements' outer s, or in no orbital, as between the atoms. Most metals' empty p shells aren't projected on, so their neighbours' counts and shares take in part of that weight.", "The d shell of Y is wide enough to take in part of the neighbours' states, so its weight in the filled states and at the Fermi level can be too high.", "These states are calculated without spin–orbit coupling, which would split Bi 6p and Pt 5d.", "The remaining notes are on the crystal's structure and ground state.", "r²SCAN+rVV10 can give a metal moments that are too large, or that the real one lacks, and can choose the wrong order."], "values": {"filled_shells": {"Y 4d": {"electrons_per_atom": 2.1, "centre_eV": -1.9, "lower_mark_eV": -4.9, "upper_mark_eV": -0.3}, "Pt 5d": {"electrons_per_atom": 8.9, "centre_eV": -3.64, "lower_mark_eV": -4.1, "upper_mark_eV": -3.1}, "Bi 6s": {"electrons_per_atom": 1.6, "centre_eV": -11.48, "lower_mark_eV": -11.8, "upper_mark_eV": -10.4}, "Bi 6p": {"electrons_per_atom": 3.8, "centre_eV": -3.13, "lower_mark_eV": -4.4, "upper_mark_eV": -1.4}}, "states_at_the_fermi_level_per_eV_per_atom": 0.55, "mean_states_per_eV_per_atom_in_ranges_from_the_fermi_level": {"−1.5 to 0 eV": 0.7, "−0.3 to 0 eV": 0.52, "0 to 0.3 eV": 0.77, "0 to 1.5 eV": 0.86}, "shares_at_the_fermi_level_percent": {"Y 4d": 82, "Bi 6p": 3, "Pt 5d": 3, "the rest": 12}, "states_at_the_fermi_level_per_eV_per_atom_of_its_element": {"Y 4d": 0.68, "Pt 5d": 0.13, "Bi 6s": 0.01, "Bi 6p": 0.076}}, "structure": {"cell": {"a": 8.399, "c": 4.147}, "sites": [["Y", "3f", 0.3996, 0, 0], ["Y", "3g", 0.76, 0, 0.5], ["Pt", "1a", 0, 0, 0], ["Bi", "2d", "1/3", "2/3", 0.5]], "relaxed_in": "r²SCAN+rVV10", "starting_structure": "a calculated one from the Alexandria database"}, "ground_state": {"method": "r²SCAN+rVV10", "program": "our DFT code", "energy_above_hull_meV_per_atom": 9, "magnetic_order": "ferromagnetic"}, "notes_on_the_results": {"notes": ["Within 1.5 eV of the Fermi level the density of states, per eV and atom and averaged over about 0.1 eV, is highest (1.13) at +0.60 eV. Within 1.5 eV of the Fermi level it is lowest (0.42) at −0.30 eV."]}, "run_times": {"this_property": ["Our DFT code, r²SCAN+rVV10 single point with density of states (9 atoms, 225 k-points, 1,296-point k-mesh for the density of states, spin-polarised): 62 s on 16 vCPUs (AMD EPYC)."]}}